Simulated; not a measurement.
{"formula": "Lu2Co7", "space_group": "R-3m", "property": "plasma frequency and Fermi velocity", "method": {"name": "r²SCAN", "program": "The DFT code and BoltzTraP2 26.3.1", "known_error": "In our tests on 28 metals, its plasma frequencies missed the measured ones by 13% in the median and were mostly too high, most of all in the magnets Fe and FeSn, at 1.7 and 2.6 times the measured."}, "notes": ["BoltzTraP2 interpolated the bands from 1803 irreducible k-points. The sums over the Fermi surface are at 300 K, without spin–orbit coupling. The plasma frequency is Drude's, unscreened. All electrons are taken to have one mean free path λ, which isn't calculated. Correlations that make electrons heavier are left out.", "These are the figures of the magnetic order that is given, and can change much with that order.", "The remaining notes are on the crystal's structure and ground state.", "r²SCAN puts the magnetic metals Cr, Fe and Co too low in energy beside many of their compounds, so one that has been made can seem unstable, most of all where that element is among its competing phases.", "r²SCAN can give a metal moments that are too large, or that the real one lacks, and can choose the wrong order."], "caution": "The crystal's structure or ground state is in some doubt; see the notes after the results.", "structure": {"cell": {"a": 4.958, "c": 35.219}, "sites": [["Lu", "6c", 0, 0, 0.3508], ["Lu", "6c", 0, 0, 0.4478], ["Co", "3a", 0, 0, 0], ["Co", "6c", 0, 0, 0.1119], ["Co", "6c", 0, 0, 0.2221], ["Co", "9d", 0.5, 0, 0.5], ["Co", "18h", 0.1669, 0.8331, 0.7234]], "relaxed_in": "r²SCAN", "starting_structure": "a calculated one from the Materials Project"}, "values": {"plasma_frequency_eV": 3.26, "rms_fermi_velocity_1e5_m_per_s": 2.69, "resistivity_times_mean_free_path_1e-16_ohm_m2": 16.1, "lowest_plasma_frequency_eV": 3.16, "highest_plasma_frequency_eV": 3.45, "resistivity_times_mean_free_path_along_best_axis_1e-16_ohm_m2": 15.8, "resistivity_times_mean_free_path_along_worst_axis_1e-16_ohm_m2": 16.8, "spin_polarisation_of_current_percent": 56}, "ground_state": {"method": "r²SCAN", "program": "dft", "energy_above_hull_meV_per_atom": 14, "magnetic_order": "ferromagnetic"}, "notes_on_the_results": {"notes": ["The plasma frequency is 3.16 eV in the ab plane and 3.45 along c, with a root mean square of 3.26.", "The resistivity times λ is 15.8 × 10⁻¹⁶ Ω m² in the ab plane and 16.8 along c, with a harmonic mean of 16.1.", "The mean plasma frequency is 2.87 eV for the majority spin and 1.53 eV for the minority spin, which add in squares. In these sums the two spins have 0.18 and 0.60 states per eV and atom, with root-mean-square velocities of 4.94 and 1.44 × 10⁵ m/s. With one relaxation time, the current's spin polarisation is 56%, in favour of the majority spin.", "The remaining notes are on the crystal's structure and ground state.", "In its magnetic order, a distortion strains the crystal by up to 2.2% and shifts atoms by up to 0.07 Å, which is averaged out in the structure that is given.", "The search for the ground state has two passes, and its times and messages cover both. That descent is used where it ends clearly lower. The competing phases had no such descent, so a magnetic one may have a lower state too, which would raise the crystal against it.", "The filling of the orbitals can lower the symmetry, and so split sites and k-points that would be equivalent. The space group, polarity and names of k-points here are those of the structure with any slight distortion averaged out. To within 0.01 Å, the relaxed atoms themselves have the space group C2/m."]}, "run_times": {"this_property": ["r²SCAN single point with band energies, 2 runs (18 atoms, 351 k-points, spin-polarised): 5.5 min (bands at 133 k-points) and 6.1 min (bands at 84 k-points) on 4 vCPUs (Intel Xeon).", "r²SCAN single point with band energies, 20 runs (18 atoms, 351 k-points, spin-polarised): from 93 s (bands at 181 k-points) to 4.0 min (bands at 160 k-points) on 16 vCPUs (Intel Xeon), summing to 53 min.", "BoltzTraP2, band interpolation and Boltzmann transport, 4 runs (18 atoms): from 14 s (32 bands, 84 irreducible k-points) to 34 s (32 bands, 1,803 irreducible k-points) on 4 vCPUs, summing to 78 s.", "Together these used 15 vCPU-hours."]}}